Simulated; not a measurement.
{"formula": "Fe6AlSi", "space_group": "P4/mmm", "property": "magnetic moments under pressure", "method": {"name": "r²SCAN, from cells of slightly less and more volume with the shape and atoms relaxed, at 0 K", "program": "dft", "known_error": "In our tests of r²SCAN on three strongly magnetic metals, the net moment's fall with pressure was within 12% of the measured one in two of them, but three times too small in YFe₂, and in 29 crystals whose d ln m/d ln V was 1 or more, another meta-GGA found no magnetic order in half, and typically differed by a factor of two in the rest."}, "notes": ["The remaining notes are on the crystal's structure and ground state.", "r²SCAN puts the magnetic metals Cr, Fe and Co too low in energy beside many of their compounds, so one that has been made can seem unstable, most of all where that element is among its competing phases.", "r²SCAN can give a metal moments that are too large, or that the real one lacks, and can choose the wrong order."], "structure": {"cell": {"a": 3.609, "c": 7.251}, "sites": [["Fe", "1a", 0, 0, 0], ["Fe", "1b", 0, 0, 0.5], ["Fe", "4i", 0, 0.5, 0.2554], ["Al", "1c", 0.5, 0.5, 0], ["Si", "1d", 0.5, 0.5, 0.5]], "relaxed_in": "r²SCAN", "starting_structure": "a guess, made by putting other elements into another crystal's structure, and relaxing or resizing it with learned potentials"}, "values": {"log_moment_slope_with_log_volume": 0.84, "hydrostatic_bulk_modulus_GPa": 165}, "ground_state": {"method": "r²SCAN", "program": "dft", "energy_above_hull_meV_per_atom": 9, "magnetic_order": "ferromagnetic"}, "notes_on_the_results": {"notes": ["With 2% less and more volume (steps of 0.02 in ln V), and the shape and atoms relaxed, in the same magnetic order, the pressure changes by +3.43 and −3.16 GPa, which is a bulk modulus of 165 GPa. Each 1% of volume changes a by 0.35% and c by 0.30%.", "The integral of the spin density's size, which is 2.07 μB per atom, changes by −1.72% when squeezed and by +1.64% when stretched, so d ln m/d ln V is 0.84. The net moment changes by −0.204 and +0.190 μB per formula unit."]}, "run_times": {"this_property": ["r²SCAN relaxation in a fixed cell, 7 runs (8 atoms, 968 k-points, spin-polarised): from 11 s to 18 s (both of those: 1 step) on 16 vCPUs, summing to 97 s."]}}